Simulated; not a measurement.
{"formula": "FeOF", "space_group": "Pmn2_1", "property": "altermagnetism and spin splitting", "method": {"name": "r²SCAN+U (U = 2.5 eV on Fe)", "program": "dft", "known_error": "Its classing of a given order agreed with a second analysis for all 137 antiferromagnets in our tests, and r²SCAN overstated the largest splitting by 40% in the one metal that we set against photoemission (Yang et al., arXiv:2405.12575)."}, "notes": ["A mean splitting is over a k-mesh with points where symmetry allows no splitting, which in our tests made it typically 5% too low, and can hide most of a small one.", "The remaining notes are on the crystal's structure and ground state.", "A non-collinear magnetic order, of which none was calculated, may be lower.", "In our tests on oxides, the gap in r²SCAN with a U missed measured ones by 0.5 eV on average, and was about as often too wide as too narrow.", "r²SCAN+U can choose the wrong magnetic order, or give one to a crystal that really has none."], "values": {"is_altermagnet": true, "largest_spin_moment_within_a_sphere_μB": 3.86, "wave_type": "d", "mean_splitting_in_the_top_1_eV_of_filled_states_eV": 0.067, "mean_splitting_in_the_bottom_1_eV_of_empty_states_eV": 0.012, "largest_splitting_in_those_filled_states_eV": 0.617, "is_clearly_below_other_sorts_of_order": true, "best_other_order_less_best_altermagnet_meV_per_magnetic_atom": 17}, "measured": ["Measured on FeOF (P42/mnm): ordered moment 4.8 μB (for Fe, 4.2 K).", "Measured on FeOF (tetragonal, P42/mnm): ordered moment 4.8 μB (for Fe, neutron diffraction)."], "structure": {"cell": {"a": 3.044, "b": 4.641, "c": 4.695}, "sites": [["Fe", "2a", 0, 0.2078, 0], ["O", "2a", 0, 0.9474, 0.3061], ["F", "2a", 0, 0.5494, 0.7]], "relaxed_in": "r²SCAN+U (U = 2.5 eV on Fe)", "starting_structure": "a calculated one from the Materials Project"}, "ground_state": {"method": "r²SCAN+U", "program": "dft", "energy_above_hull_meV_per_atom": 7, "magnetic_order": "antiferromagnetic"}, "notes_on_the_results": {"notes": ["In the calculated order, spins are parallel out to 3.04 Å, and opposed in all of the Fe–Fe pairs at 3.40 Å and in all at 3.90 Å. The real crystal's pattern can be another.", "It is an altermagnet, of d-wave type. No translation or inversion takes one spin's atoms to the other's, but a twofold screw rotation does. So the two spins' bands are split, with a sign that changes across two surfaces through Γ. Of the orders that were searched, the best that isn't an altermagnet lies 17 meV per Fe higher. That compares the best order of each sort on the structure and k-points of the search's rougher runs, and so leaves out what each gains by relaxing. An order that alternates from cell to cell is no altermagnet. For each of the 7 distinct ways to double the cell, the one that is most like this order was also run, with no atom moved from this order's own relaxed structure. The lowest of those, which alternates across the (010) planes, lies 18 meV per Fe higher. The energy that is given for the best other order counts the lowest of the doubled cells too.", "The splittings leave out spin–orbit coupling, and are between each band and the same band of the other spin at its k-point. The largest splitting found in the top 1 eV of the filled states is 0.62 eV, between −1.53 and −0.91 eV from the valence top, at a point near k = (0, 0.29, 0.27). Bands are paired in order of energy, which understates a splitting where they cross. Here k is in the reciprocal axes of the conventional cell."]}, "run_times": {"this_property": ["r²SCAN+U single point, 2 runs (spin-polarised): 15 s (6 atoms, 384 k-points) and 16 s (12 atoms, 192 k-points) on 4 vCPUs (AMD EPYC).", "r²SCAN+U single point, 6 runs (12 atoms, 192 k-points, spin-polarised): 9 to 18 s each on 16 vCPUs (AMD EPYC), summing to 73 s.", "Together these used 22 vCPU-minutes."]}}